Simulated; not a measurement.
{"material": "amorphous Zr₀.₉Hf₀.₁O₂ on monolayer MoTe₂", "family": "amorphous insulators on monolayer channels", "design": {"channel": "MoTe2", "host": "Zr", "guest": "Hf", "share": 0.1, "nitrogen": 0}, "what": "one periodic stack of amorphous Zr₀.₉Hf₀.₁O₂ and monolayer MoTe₂, with two interfaces", "formula": "Hf5Mo12Zr41H8O96Te24", "method": "A stack is periodic, with one perfect trigonal prismatic sheet of 12 formula units between the two faces of a film of the insulator. The film was melted and quenched alone by the learned potential PET-MAD, with every mass set to 25 u, and four hydrogens on each face, which extra anions balance (two H₂O in an oxide). Restraints kept it within 21 Å, the anions apart, and each hydrogen on an anion near its face. That potential, with D3's dispersion, laid the sheet on the film and set the stack's height. Then r²SCAN+rVV10 relaxed its atoms for up to about eight steps at Γ, and r²SCAN at one other k-point lined up the sheet and the film's middle by the potentials at their atoms. The insulator's edges are medians over 6 cells of the glass alone, which PET-MAD quenched and r²SCAN relaxed. They are from PBE0 with 1/ε∞ of exact exchange, in one snapshot of PET-MAD's zero-point and 300 K vibrations. The sheet is cut from the 2H crystal, as r²SCAN+rVV10 relaxes that. Its edges are the free sheet's in HSE06, each moved as spin–orbit coupling moves r²SCAN's. The code is our DFT code, but for the crystal, the spin–orbit shifts and the glass's ε∞, which are VASP's.", "check_against_measurements": {"summary": "This method failed its check, against 20 barriers for holes by photoemission on MoS₂ and WS₂ of one or more layers. A change of insulator was 1.31 eV off (root mean square), where 0.5 was allowed and predicting no change gives 1.28. The values were 1.0 eV off, and the worst, one each of TiO₂ and ZnO, 2.5 eV. Three changes of channel on silica were 0.95 eV off, against 0.57. Six conduction edges by internal photoemission were from 0.4 eV too low to 1.4 eV too high. These figures are from before hydrogen was tethered to the anions in the melt. The channel's gap, which the barrier for electrons subtracts, is unchecked, as are the density, the permittivity and the bonds.", "properties": {}}, "caveats": ["The barriers rest on the dipoles of the film's faces, which the potential and the assumed amount of hydrogen set, and the standard errors leave that out. The potential feels no long-range field, and nothing keeps a film unpolarised. So a stack's barriers are for the film's middle, between faces whose own can differ by 2 eV. An insulator that is grown on a sheet may meet it quite differently, and its screening of the sheet's gap isn't included.", "A stack has a gap if r²SCAN gives it over 0.3 eV at its one k-point. The others are averaged in, and the mean is unsound if they are the majority.", "By our own rule, a cell is partly crystallised if its cations' strongest Bragg peak is over half a perfect crystal's. Glassy ones have 0.15 to 0.4 of it, and some lie between.", "The hybrid's gaps of these glasses can miss those of real films by about 2 eV either way. Silica's is 9.9 eV against a measured 8.9 (Afanas'ev and Stesmans, 2000).", "The quick quench leaves defects in some films, such as molecules of water, or silicon with under four anions."], "this_stack": {"electron_barrier_ev": 1.186, "hole_barrier_ev": 3.017, "r2scan_gap_at_one_k_point_ev": 1.52}, "mean_of_all_stacks": {"electron_barrier_ev": 1.371, "hole_barrier_ev": 2.832, "percent_with_a_gap": 100.0}, "partly_crystallised": false, "strongest_bragg_peak_of_the_cations": 0.185, "closest_pair_across_without_hydrogen": {"atoms": "Te–O", "angstrom": 3.18}, "hydrogens_on_no_anion": 0, "oxygens_with_two_or_more_hydrogens": 0, "quench_ps": 14.1, "structure_from_learned_potential": {"lattice_angstrom": [[12.271, 0.0, 0.0], [-6.135, 10.627, 0.0], [0.0, 0.0, 26.465]], "sites_fractional": [["Mo", 0.16, 0.665, 0.062], ["Te", 0.8272, 0.3304, 0.9944], ["Te", 0.8272, 0.3312, 0.1302], ["Mo", 0.3274, 0.9966, 0.0626], ["Te", 0.9928, 0.6644, 0.9943], ["Te", 0.9921, 0.6645, 0.1294], ["Mo", 0.1616, 0.1648, 0.063], ["Te", 0.8263, 0.8301, 0.9948], ["Te", 0.8272, 0.8311, 0.1308], ["Mo", 0.3294, 0.4966, 0.0636], ["Te", 0.9942, 0.1631, 0.9949], ["Te", 0.9943, 0.1643, 0.1307], ["Mo", 0.4926, 0.8298, 0.063], ["Te", 0.1631, 0.4962, 0.9963], ["Te", 0.1597, 0.4977, 0.1289], ["Mo", 0.4939, 0.3306, 0.0627], ["Te", 0.161, 0.9978, 0.9949], ["Te", 0.1607, 0.9971, 0.1305], ["Mo", 0.6607, 0.6642, 0.0631], ["Te", 0.328, 0.3307, 0.9948], ["Te", 0.3279, 0.33, 0.1315], ["Mo", 0.8273, 0.9971, 0.0629], ["Te", 0.4938, 0.6633, 0.9953], ["Te", 0.4941, 0.6642, 0.1315], ["Mo", 0.6604, 0.1642, 0.0627], ["Te", 0.3271, 0.8303, 0.9944], ["Te", 0.3256, 0.8293, 0.1307], ["Mo", 0.8264, 0.4973, 0.062], ["Te", 0.494, 0.1638, 0.9945], ["Te", 0.4934, 0.1634, 0.1305], ["Mo", 0.9931, 0.8313, 0.0624], ["Te", 0.6596, 0.4971, 0.9943], ["Te", 0.6606, 0.4971, 0.1305], ["Mo", 0.9931, 0.3294, 0.0624], ["Te", 0.6598, 0.9965, 0.9951], ["Te", 0.6599, 0.9971, 0.1305], ["O", 0.3507, 0.8558, 0.2841], ["O", 0.8049, 0.68, 0.3601], ["O", 0.3161, 0.9942, 0.3634], ["Zr", 0.1748, 0.5446, 0.3861], ["O", 0.0224, 0.4369, 0.4243], ["O", 0.2958, 0.2523, 0.6213], ["Zr", 0.6722, 0.2713, 0.4], ["O", 0.4522, 0.9129, 0.6229], ["Zr", 0.7893, 0.0624, 0.3735], ["Zr", 0.3217, 0.4712, 0.3015], ["O", 0.0151, 0.8924, 0.7602], ["Zr", 0.1697, 0.0911, 0.4665], ["Zr", 0.3526, 0.1769, 0.346], ["O", 0.1437, 0.3685, 0.609], ["O", 0.1588, 0.519, 0.6879], ["O", 0.8241, 0.9121, 0.3638], ["O", 0.7852, 0.8353, 0.8131], ["Zr", 0.7531, 0.4667, 0.5377], ["O", 0.0311, 0.9316, 0.6472], ["O", 0.7843, 0.5793, 0.7614], ["Zr", 0.8253, 0.8562, 0.6492], ["O", 0.3157, 0.7029, 0.5741], ["O", 0.8971, 0.3082, 0.6382], ["O", 0.6821, 0.1062, 0.67], ["Zr", 0.1787, 0.3482, 0.6838], ["Zr", 0.0119, 0.7183, 0.6161], ["O", 0.4775, 0.9913, 0.5201], ["O", 0.5538, 0.0408, 0.819], ["O", 0.324, 0.6208, 0.4334], ["O", 0.0945, 0.8913, 0.4443], ["Zr", 0.1006, 0.6545, 0.8382], ["O", 0.9001, 0.654, 0.5514], ["O", 0.4147, 0.6723, 0.6633], ["O", 0.0755, 0.5439, 0.8968], ["O", 0.2573, 0.0588, 0.6801], ["Zr", 0.2327, 0.3145, 0.5557], ["O", 0.7909, 0.4462, 0.3794], ["O", 0.2999, 0.2922, 0.3099], ["Zr", 0.7685, 0.5325, 0.6865], ["Zr", 0.7127, 0.6155, 0.43], ["O", 0.1808, 0.3885, 0.3587], ["O", 0.5131, 0.328, 0.7578], ["Zr", 0.3112, 0.865, 0.5558], ["Zr", 0.6864, 0.2645, 0.6283], ["Zr", 0.9803, 0.4583, 0.7161], ["Zr", 0.181, 0.7171, 0.2975], ["O", 0.846, 0.8514, 0.5688], ["O", 0.5136, 0.1987, 0.6627], ["O", 0.0271, 0.7558, 0.3144], ["O", 0.2787, 0.7802, 0.8268], ["O", 0.3594, 0.4846, 0.5333], ["O", 0.5301, 0.8143, 0.7722], ["O", 0.2103, 0.8264, 0.6292], ["Zr", 0.4567, 0.1534, 0.5227], ["O", 0.2362, 0.2303, 0.7294], ["O", 0.7357, 0.5953, 0.8498], ["O", 0.8424, 0.6987, 0.6486], ["O", 0.1385, 0.2441, 0.4865], ["Hf", 0.9566, 0.8042, 0.5008], ["O", 0.647, 0.1256, 0.3532], ["Zr", 0.6882, 0.0955, 0.4945], ["O", 0.2688, 0.613, 0.3181], ["O", 0.6986, 0.9501, 0.5389], ["O", 0.5125, 0.2712, 0.3803], ["O", 0.3241, 0.0509, 0.4656], ["O", 0.6807, 0.7436, 0.7049], ["Zr", 0.877, 0.1502, 0.6884], ["Zr", 0.2695, 0.6882, 0.6533], ["O", 0.5299, 0.3663, 0.8709], ["Zr", 0.0849, 0.1908, 0.346], ["Hf", 0.3817, 0.9963, 0.6693], ["O", 0.0266, 0.5361, 0.7828], ["Zr", 0.4119, 0.2965, 0.6924], ["O", 0.5057, 0.7331, 0.4991], ["O", 0.759, 0.082, 0.756], ["O", 0.9021, 0.6615, 0.4455], ["O", 0.677, 0.1422, 0.5726], ["Zr", 0.2529, 0.8789, 0.4294], ["Zr", 0.7115, 0.8819, 0.7596], ["O", 0.5939, 0.879, 0.342], ["O", 0.791, 0.8039, 0.2738], ["Hf", 0.5354, 0.6116, 0.6568], ["Zr", 0.1936, 0.0577, 0.6023], ["Zr", 0.4652, 0.9743, 0.3352], ["Zr", 0.9088, 0.039, 0.5476], ["Zr", 0.6408, 0.4167, 0.8102], ["Zr", 0.9987, 0.2865, 0.4608], ["O", 0.6408, 0.8104, 0.6196], ["O", 0.6053, 0.2008, 0.4704], ["O", 0.3731, 0.4466, 0.6838], ["O", 0.356, 0.047, 0.5871], ["Zr", 0.4145, 0.8771, 0.7786], ["Zr", 0.9398, 0.6203, 0.3738], ["Zr", 0.0902, 0.0409, 0.7141], ["O", 0.0492, 0.1626, 0.6735], ["O", 0.127, 0.6413, 0.2296], ["O", 0.5936, 0.6821, 0.4002], ["O", 0.7795, 0.4549, 0.6171], ["O", 0.7565, 0.7372, 0.4863], ["O", 0.2486, 0.7727, 0.49], ["O", 0.2937, 0.1819, 0.5284], ["Zr", 0.6549, 0.1728, 0.7552], ["O", 0.0065, 0.3058, 0.7276], ["Hf", 0.6506, 0.7514, 0.5443], ["O", 0.004, 0.7396, 0.846], ["O", 0.0739, 0.592, 0.5988], ["Zr", 0.9343, 0.8632, 0.3194], ["O", 0.6627, 0.9612, 0.441], ["O", 0.916, 0.1592, 0.3202], ["O", 0.8349, 0.036, 0.6224], ["O", 0.9783, 0.1499, 0.4103], ["O", 0.8719, 0.9748, 0.7122], ["O", 0.8017, 0.204, 0.4307], ["O", 0.9735, 0.6062, 0.683], ["Hf", 0.8803, 0.7445, 0.8009], ["O", 0.24, 0.4455, 0.2355], ["O", 0.0795, 0.1203, 0.5754], ["O", 0.3173, 0.8222, 0.7116], ["O", 0.593, 0.3032, 0.5628], ["O", 0.7081, 0.301, 0.8089], ["O", 0.8641, 0.3969, 0.5294], ["O", 0.1211, 0.44, 0.517], ["Zr", 0.5155, 0.7887, 0.4251], ["Zr", 0.0022, 0.4161, 0.5781], ["O", 0.4488, 0.1235, 0.291], ["O", 0.4149, 0.8726, 0.4015], ["O", 0.6592, 0.4681, 0.4737], ["Zr", 0.6528, 0.7534, 0.3258], ["O", 0.4717, 0.0452, 0.7374], ["O", 0.8848, 0.1821, 0.5195], ["O", 0.5864, 0.5991, 0.5855], ["O", 0.147, 0.7062, 0.3842], ["O", 0.0186, 0.5267, 0.328], ["O", 0.7685, 0.3517, 0.7086], ["O", 0.5864, 0.4726, 0.674], ["O", 0.5032, 0.5964, 0.3004], ["O", 0.9795, 0.9819, 0.4899], ["Zr", 0.3035, 0.6001, 0.5117], ["O", 0.0751, 0.0381, 0.3124], ["Zr", 0.6371, 0.9796, 0.6094], ["O", 0.1101, 0.8803, 0.5536], ["O", 0.2142, 0.1594, 0.397], ["H", 0.5182, 0.1862, 0.2717], ["H", 0.9675, 0.443, 0.315], ["H", 0.2076, 0.5008, 0.2276], ["H", 0.0404, 0.5821, 0.2224], ["H", 0.0531, 0.4571, 0.8952], ["H", 0.705, 0.6031, 0.8822], ["H", 0.4474, 0.293, 0.8713], ["H", 0.5996, 0.0505, 0.8496]]}, "structure_after_r2scan": {"lattice_angstrom": [[12.271, 0.0, 0.0], [-6.135, 10.627, 0.0], [0.0, 0.0, 26.465]], "sites_fractional": [["Mo", 0.2336, 0.7546, 0.0616], ["Te", 0.8972, 0.4123, 0.9942], ["Te", 0.9004, 0.4155, 0.1306], ["Mo", 0.4055, 0.0807, 0.0622], ["Te", 0.0667, 0.7477, 0.9921], ["Te", 0.0663, 0.7511, 0.1297], ["Mo", 0.234, 0.2545, 0.0619], ["Te", 0.8988, 0.9145, 0.9919], ["Te", 0.9013, 0.9157, 0.1306], ["Mo", 0.4083, 0.581, 0.0628], ["Te", 0.0671, 0.2489, 0.9928], ["Te", 0.0657, 0.2468, 0.1306], ["Mo", 0.5599, 0.9077, 0.0624], ["Te", 0.2369, 0.5818, 0.9969], ["Te", 0.2353, 0.5833, 0.1269], ["Mo", 0.5606, 0.408, 0.0623], ["Te", 0.235, 0.083, 0.9957], ["Te", 0.2323, 0.081, 0.1274], ["Mo", 0.7338, 0.7545, 0.062], ["Te", 0.4012, 0.4151, 0.9929], ["Te", 0.4003, 0.4134, 0.1318], ["Mo", 0.9049, 0.0808, 0.0613], ["Te", 0.5667, 0.7478, 0.9932], ["Te", 0.5681, 0.7483, 0.1319], ["Mo", 0.7314, 0.2516, 0.0631], ["Te", 0.4003, 0.9147, 0.9928], ["Te", 0.3988, 0.9137, 0.1315], ["Mo", 0.9053, 0.5823, 0.0615], ["Te", 0.5669, 0.247, 0.9933], ["Te", 0.5649, 0.2466, 0.1318], ["Mo", 0.0608, 0.9103, 0.0605], ["Te", 0.7321, 0.5809, 0.9963], ["Te", 0.7336, 0.5818, 0.1278], ["Mo", 0.0621, 0.4095, 0.062], ["Te", 0.7314, 0.0806, 0.9965], ["Te", 0.733, 0.0794, 0.1282], ["O", 0.3297, 0.8317, 0.2848], ["O", 0.7881, 0.66, 0.3606], ["O", 0.2976, 0.9723, 0.3641], ["Zr", 0.1559, 0.5237, 0.3856], ["O", 0.0046, 0.4174, 0.4248], ["O", 0.2783, 0.2332, 0.6212], ["Zr", 0.6532, 0.25, 0.4], ["O", 0.436, 0.8943, 0.6231], ["Zr", 0.7713, 0.0424, 0.3734], ["Zr", 0.2991, 0.4484, 0.3003], ["O", 0.9973, 0.8724, 0.7598], ["Zr", 0.1513, 0.0682, 0.4673], ["Zr", 0.3326, 0.1536, 0.3457], ["O", 0.128, 0.3494, 0.6089], ["O", 0.1438, 0.5009, 0.6881], ["O", 0.802, 0.8894, 0.3628], ["O", 0.7714, 0.8193, 0.8134], ["Zr", 0.7352, 0.4469, 0.5379], ["O", 0.0142, 0.9146, 0.648], ["O", 0.7692, 0.561, 0.7614], ["Zr", 0.8101, 0.8371, 0.6501], ["O", 0.2986, 0.6829, 0.5747], ["O", 0.8785, 0.2854, 0.6365], ["O", 0.6651, 0.0857, 0.6704], ["Zr", 0.1639, 0.3295, 0.6837], ["Zr", 0.9956, 0.6977, 0.6162], ["O", 0.4623, 0.9717, 0.5204], ["O", 0.5397, 0.024, 0.8189], ["O", 0.3056, 0.6, 0.4331], ["O", 0.0758, 0.8686, 0.4451], ["Zr", 0.0866, 0.6375, 0.841], ["O", 0.8827, 0.6341, 0.5519], ["O", 0.4002, 0.6556, 0.6648], ["O", 0.072, 0.5273, 0.8977], ["O", 0.2413, 0.0397, 0.6799], ["Zr", 0.2165, 0.295, 0.5553], ["O", 0.7689, 0.427, 0.3807], ["O", 0.2756, 0.2677, 0.3114], ["Zr", 0.7526, 0.5122, 0.6871], ["Zr", 0.6933, 0.5938, 0.4299], ["O", 0.1604, 0.3666, 0.3592], ["O", 0.5002, 0.3097, 0.757], ["Zr", 0.2969, 0.8461, 0.5561], ["Zr", 0.672, 0.2449, 0.6278], ["Zr", 0.9671, 0.4424, 0.7182], ["Zr", 0.1574, 0.6934, 0.296], ["O", 0.8283, 0.8315, 0.5692], ["O", 0.5004, 0.1805, 0.6629], ["O", 0.008, 0.7346, 0.3154], ["O", 0.263, 0.7651, 0.8275], ["O", 0.3413, 0.4651, 0.5328], ["O", 0.5148, 0.7972, 0.7719], ["O", 0.1942, 0.8074, 0.6288], ["Zr", 0.4389, 0.1344, 0.5226], ["O", 0.2226, 0.2134, 0.7291], ["O", 0.7174, 0.578, 0.8498], ["O", 0.8273, 0.6797, 0.6493], ["O", 0.1208, 0.2231, 0.4863], ["Hf", 0.9371, 0.7833, 0.5012], ["O", 0.629, 0.1036, 0.3539], ["Zr", 0.6706, 0.0753, 0.4946], ["O", 0.2452, 0.5879, 0.317], ["O", 0.6817, 0.9296, 0.539], ["O", 0.4917, 0.2471, 0.3811], ["O", 0.3047, 0.0264, 0.4669], ["O", 0.6659, 0.7267, 0.7057], ["Zr", 0.8614, 0.1321, 0.6884], ["Zr", 0.2553, 0.671, 0.6542], ["O", 0.5123, 0.3445, 0.8713], ["Zr", 0.0664, 0.1689, 0.3459], ["Hf", 0.3661, 0.9783, 0.6698], ["O", 0.014, 0.522, 0.784], ["Zr", 0.3984, 0.2803, 0.6923], ["O", 0.4876, 0.7128, 0.4993], ["O", 0.7443, 0.0668, 0.756], ["O", 0.8823, 0.64, 0.4461], ["O", 0.6613, 0.1213, 0.5727], ["Zr", 0.2343, 0.8565, 0.4292], ["Zr", 0.6969, 0.8663, 0.7607], ["O", 0.5712, 0.8564, 0.3421], ["O", 0.7687, 0.7796, 0.2736], ["Hf", 0.5204, 0.5945, 0.6574], ["Zr", 0.1765, 0.0379, 0.6027], ["Zr", 0.4463, 0.9508, 0.3346], ["Zr", 0.8919, 0.0194, 0.5481], ["Zr", 0.6234, 0.3985, 0.8116], ["Zr", 0.9808, 0.2657, 0.4603], ["O", 0.6246, 0.791, 0.6201], ["O", 0.5868, 0.1797, 0.4704], ["O", 0.3582, 0.4291, 0.6838], ["O", 0.3396, 0.0284, 0.587], ["Zr", 0.3991, 0.8598, 0.7795], ["Zr", 0.921, 0.5992, 0.3745], ["Zr", 0.0747, 0.0227, 0.7149], ["O", 0.0339, 0.1441, 0.6737], ["O", 0.094, 0.6174, 0.2298], ["O", 0.5763, 0.6622, 0.4], ["O", 0.7604, 0.4355, 0.6171], ["O", 0.7372, 0.7157, 0.4866], ["O", 0.234, 0.7521, 0.4903], ["O", 0.2798, 0.1655, 0.5278], ["Zr", 0.6379, 0.1555, 0.7555], ["O", 0.9902, 0.2876, 0.7269], ["Hf", 0.6333, 0.732, 0.5445], ["O", 0.9855, 0.7191, 0.8469], ["O", 0.0556, 0.5714, 0.5982], ["Zr", 0.9126, 0.8397, 0.3187], ["O", 0.644, 0.9404, 0.4412], ["O", 0.897, 0.1388, 0.3205], ["O", 0.8189, 0.0164, 0.6226], ["O", 0.9579, 0.1269, 0.4104], ["O", 0.8566, 0.9575, 0.7126], ["O", 0.784, 0.1848, 0.4312], ["O", 0.9576, 0.5859, 0.6828], ["Hf", 0.8632, 0.7246, 0.8017], ["O", 0.2165, 0.415, 0.2348], ["O", 0.0637, 0.1002, 0.5747], ["O", 0.3021, 0.8052, 0.7118], ["O", 0.5772, 0.2819, 0.5628], ["O", 0.6921, 0.2843, 0.8088], ["O", 0.8463, 0.377, 0.5296], ["O", 0.1036, 0.4202, 0.5167], ["Zr", 0.4974, 0.768, 0.425], ["Zr", 0.9858, 0.3957, 0.5779], ["O", 0.4285, 0.0996, 0.2914], ["O", 0.3961, 0.8514, 0.4018], ["O", 0.6394, 0.4472, 0.4746], ["Zr", 0.6309, 0.7319, 0.3248], ["O", 0.4544, 0.0275, 0.738], ["O", 0.8682, 0.1621, 0.5196], ["O", 0.5676, 0.5799, 0.5857], ["O", 0.1274, 0.6842, 0.3844], ["O", 0.9981, 0.5048, 0.3285], ["O", 0.7562, 0.3345, 0.7085], ["O", 0.5713, 0.4559, 0.6744], ["O", 0.4804, 0.5743, 0.3008], ["O", 0.9602, 0.9609, 0.4899], ["Zr", 0.2858, 0.5815, 0.5115], ["O", 0.0535, 0.015, 0.313], ["Zr", 0.6209, 0.9597, 0.6101], ["O", 0.0912, 0.8627, 0.5537], ["O", 0.1939, 0.1341, 0.3976], ["H", 0.4888, 0.1539, 0.2667], ["H", 0.9488, 0.4241, 0.3126], ["H", 0.1926, 0.4713, 0.2191], ["H", 0.011, 0.5492, 0.2209], ["H", 0.0436, 0.4389, 0.8995], ["H", 0.6954, 0.5852, 0.8841], ["H", 0.4359, 0.2672, 0.878], ["H", 0.5812, 0.0331, 0.8508]]}, "definitions": "The barrier for holes is the channel's valence edge less the insulator's, and that for electrons is the insulator's conduction edge less the channel's. By our own rule, the glass's valence edge passes over one filled level for every 20 anions, which in oxides usually puts it 0.2 to 0.7 eV under the highest, and with nitrogen can put it further. Its conduction edge passes over up to as many empty levels that are spread over fewer than ten atoms.", "run_times": ["r²SCAN and HSE06 on the channel in our DFT code, 2 runs (3 to 12 atoms): 17 to 235 s each on 16 vCPUs (AMD EPYC, Intel Xeon).", "melt, quench and vibrations of the glass with PET-MAD, 6 runs (99 atoms): 2,124 to 2,845 s each on 4 vCPUs (AMD EPYC).", "r²SCAN relaxation of the glass in our DFT code, 6 runs (99 atoms): 138 to 307 s each on 16 vCPUs (AMD EPYC).", "levels of the glass in our DFT code, once with HSE06 and twice with dielectric-dependent PBE0, 6 runs (99 atoms): 221 to 571 s each on 16 vCPUs (AMD EPYC, Intel Xeon).", "melt and quench of the film with PET-MAD, 16 runs (150 atoms): 2,402 to 4,695 s each on 4 vCPUs (AMD EPYC).", "relaxation of the sheet on the film with PET-MAD and D3, 16 runs (186 atoms): 472 to 1,298 s each on 4 vCPUs (AMD EPYC).", "r²SCAN+rVV10 relaxation of the stack in our DFT code, 16 runs (186 atoms): 109 to 322 s each on 16 vCPUs (AMD EPYC, Intel Xeon)."]}